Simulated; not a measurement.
{"formula": "La6P5Te", "space_group": "C2/m", "property": "electric field gradients and quadrupole couplings", "method": {"name": "r²SCAN+rVV10", "program": "dft", "known_error": "In our tests on 74 crystals, 83 quadrupole couplings of various elements lay typically 10% from the measured ones, and within 25% four times in five, though small ones can be far off."}, "notes": ["The gradients are for atoms at rest. Vzz is the tensor's principal value of largest size. A coupling is the size of eQVzz/h, for the isotope's tabulated quadrupole moment Q (Stone, IAEA, INDC(NDS)-0833, 2021). A site's number counts its element's sites in the structure's order.", "Spin–orbit coupling is left out, which can move the gradients at and beside Te. In our tests it moved some heavy elements' by next to nothing, and Bi's in Bi₂Se₃ by over half."], "caution": "Some of these results are doubtful; see the notes after them.", "values": {"sites": {"La1": {"Vzz_1e21_V_per_m2": 1.49, "asymmetry": 0.33, "Vzz_axis": "along its bonds to P and Te", "isotope": "139La", "quadrupole_coupling_size_MHz": 7.44, "highest_NQR_line_MHz": 1.58}, "La2": {"Vzz_1e21_V_per_m2": 1.5, "asymmetry": 0.26, "Vzz_axis": "along its bonds to P and Te", "isotope": "139La", "quadrupole_coupling_size_MHz": 7.47, "highest_NQR_line_MHz": 1.59}, "P1": {"Vzz_1e21_V_per_m2": -1.76, "asymmetry": 0.18}, "P2": {"Vzz_1e21_V_per_m2": 0.99, "asymmetry": 0.1}, "P3": {"Vzz_1e21_V_per_m2": -0.17, "asymmetry": 0.63}, "Te": {"Vzz_1e21_V_per_m2": null}}}, "structure": {"cell": {"a": 7.496, "b": 12.975, "c": 7.483, "beta": 109.55}, "sites": [["La", "4i", 0.2374, 0, 0.7596], ["La", "8j", 0.2388, 0.175, 0.2422], ["P", "2a", 0, 0, 0], ["P", "4g", 0, 0.337, 0], ["P", "4h", 0, 0.1672, 0.5], ["Te", "2d", 0, 0.5, 0.5]], "relaxed_in": "r²SCAN+rVV10", "starting_structure": "a calculated one from the Alexandria database"}, "ground_state": {"method": "r²SCAN+rVV10", "program": "dft", "energy_above_hull_meV_per_atom": 4, "magnetic_order": "none"}, "notes_on_the_results": {"notes": ["In 10²¹ V/m², Vzz comes out as +0.17 (asymmetry 0.55) at Te. That isn't given as a value, since it changes much with the k-points.", "At La1, a coarser mesh of k-points changes the gradient by 6%.", "At La2, a coarser mesh of k-points changes the gradient by 6%.", "At P1, P2 and P3, a coarser mesh of k-points may change the gradient by up to a quarter, or by 0.04 × 10²¹ V/m² where it is small."]}, "run_times": {"this_property": ["r²SCAN+rVV10 single point with electric field gradients, 2 runs (12 atoms): 14 s (288 k-points) and 22 s (576 k-points) on 16 vCPUs (AMD EPYC)."]}}